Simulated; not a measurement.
{"formula": "Rb2MnSc2S6", "space_group": "C2/m", "property": "magnetic ordering temperature, exchange couplings and magnons", "method": {"name": "r²SCAN fit to collinear orders' energies, with a classical Monte Carlo", "program": "The DFT code and UppASD 6.0.2", "known_error": "On insulators in our tests, it came within a quarter of the measured ordering temperature for 8 of 17, and was mostly too high."}, "notes": ["These values belong to the calculated collinear order, which may well not be the real one, and another order would have others.", "The couplings are from the energies of collinear orders, with the relaxed crystal held. 10 runs were made, in cells of up to 22 atoms. The k-meshes have 36 to 45 points.", "The model leaves out anisotropy, which can hold a collinear order against a small gain.", "The Curie–Weiss temperature is much rougher than an ordering temperature, and can have the wrong sign where couplings compete.", "A coupling's neighbours are the number of such pairs that an atom of its first site has, on average.", "With the same couplings, quantum spins S would have mean-field and Curie–Weiss temperatures (S + 1)/S times as large as these classical ones.", "For Cr, Mn, Fe and Ni, r²SCAN's couplings are about 1.2 to 2.2 times too strong (judging by Alaei et al., arXiv:2504.15764). Classical spins order too low, which partly hides that in the temperature.", "The remaining notes are on the crystal's structure and ground state.", "r²SCAN can choose the wrong magnetic order, or give one to a crystal that really has none."], "caution": "Some of these results are doubtful; see the notes after them.", "values": {"curie_temperature_K": null, "mean_field_temperature_K": null, "curie_weiss_temperature_K": 27, "model_keeps_the_order": false, "magnon_bandwidth_meV": null, "mean_spins_with_what_they_induce_μB": {"Mn": 3.0}, "chief_couplings": [{"pair": "Mn–Mn", "distance_Å": 6.35, "neighbours": 4, "J_meV": 0.99}, {"pair": "Mn–Mn", "distance_Å": 6.38, "neighbours": 2, "J_meV": 1.57}, {"pair": "Mn–Mn", "distance_Å": 8.09, "neighbours": 2, "J_meV": -0.07}]}, "structure": {"cell": {"a": 6.38, "b": 10.976, "c": 8.09, "beta": 106.16}, "sites": [["Rb", "4g", 0, 0.1718, 0], ["Mn", "2c", 0, 0, 0.5], ["Sc", "4h", 0, 0.3327, 0.5], ["S", "4i", 0.2497, 0, 0.3255], ["S", "8j", 0.2189, 0.155, 0.6762]], "relaxed_in": "r²SCAN", "starting_structure": "a calculated one from the Alexandria database"}, "ground_state": {"method": "r²SCAN", "program": "dft", "energy_above_hull_meV_per_atom": 31, "magnetic_order": "ferromagnetic", "kind_of_order_is_decided_in_this_method": false}, "notes_on_the_results": {"notes": ["They are fitted to E = −Σ J e·e over pairs of unit vectors, so a positive J favours parallel spins. There are 4 couplings, out to 8.8 Å, which take in those of longer bonds. Of the couplings, 1 is too small to tell from none, and taken as none. The fit misses the energies by 0.07 meV per spin, where those energies span 5.2 meV per spin. So large a misfit could hide weak couplings that matter, so the results are rough.", "All of one atom's couplings add up to: Mn +6.97 meV.", "Cooled in UppASD, the model ends in another collinear order, 0.14 meV per spin below this order. That gain is 3.9% of the cooled state's energy. In that state the Mn–Mn pairs at 8.09 Å that are parallel in this order have a mean cosine of −1.00.", "In a classical Monte Carlo (UppASD) the cooled state orders at 17 K, against 28 K in mean field. Since that state isn't the collinear order that was calculated, neither of its temperatures is given as a value.", "The remaining notes are on the crystal's structure and ground state.", "The magnetic order is undecided, since the lowest states are too close to rank with confidence.", "Without a U, the gap in r²SCAN of a compound with moments on an open d shell can be several times too narrow."]}, "run_times": {"this_property": ["r²SCAN single point, 10 runs (22 atoms, spin-polarised): from 10 s (36 k-points) to 31 s (45 k-points) on 16 vCPUs (Intel Xeon), summing to 3.0 min.", "UppASD, classical Heisenberg Monte Carlo temperature scan with the model's ground state (1 spin and 4 couplings per cell, supercells of some thousands of spins): 34 s on 16 vCPUs (AMD EPYC).", "Together these used 58 vCPU-minutes."]}}